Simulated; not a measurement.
{"formula": "Mn2VSe4", "space_group": "C2/m", "property": "relaxed structure and formation energy", "method": {"name": "r²SCAN", "program": "dft", "known_error": "On magnetic metals in our tests, it missed measured formation enthalpies by 0.08 eV per atom and volumes by 2% on average. Its competing phases and elements may have used any of our builds. Put on one zero, their energies agreed within 0.13 meV per atom in nine of ten, but about one magnetic run in fifty ended in another state."}, "notes": ["A learned potential took the relaxation's first steps, and DFT finished it. No distortion of lower symmetry was looked for, except any that an order of spins or orbitals brings, so the crystal may be unstable against one.", "The hull is built from a list of measured and predicted phases of these elements, in the same method. Most of those were relaxed by a learned potential and then loosely by DFT, which in a few left the potential's cell as it was.", "In our tests the cohesive energies of 22 transition metals missed by 0.4 eV per atom on average, and a compound carries its elements' errors in proportion.", "The states at the Fermi level are averaged over about 0.1 eV.", "A label such as Se1 counts that element's sites, in the structure's order.", "The formation energy is relative to antiferromagnetic δ-Mn (lower in r²SCAN than its usual form), bcc V and trigonal Se.", "Our list of phases has no other structure of this formula, so none was compared.", "Without a U, r²SCAN can turn an insulating sulfide or selenide with moments into a metal, as r²SCAN did GaV₄S₈ in our tests, though most such metals had no gap in HSE06 either.", "r²SCAN can give a metal moments that are too large, or that the real one lacks, and can choose the wrong order."], "structure": {"cell": {"a": 13.185, "b": 3.768, "c": 6.48, "beta": 117.35}, "sites": [["Mn", "4i", 0.268, 0, 0.289], ["V", "2a", 0, 0, 0], ["Se", "4i", 0.1136, 0, 0.4404], ["Se", "4i", 0.3683, 0, 0.0218]], "relaxed_in": "r²SCAN", "before_relaxation": {"source": "a calculated one from the Alexandria database", "space_group": "C2/m", "cell": {"a": 13.137, "b": 3.594, "c": 6.498, "beta": 119.21}, "sites": [["Mn", "4i", 0.2527, 0, 0.2877], ["V", "2a", 0, 0, 0], ["Se", "4i", 0.1119, 0, 0.4478], ["Se", "4i", 0.3678, 0, 0.0289]]}}, "values": {"formation_energy_eV_per_atom": -0.876, "energy_above_hull_meV_per_atom": 33, "cohesive_energy_eV_per_atom": 3.91, "band_gap_eV": 0.0, "states_at_fermi_level_per_eV_per_atom": 0.4, "unenhanced_sommerfeld_coefficient_mJ_per_K2_per_mol_of_atoms": 0.94, "density_g_per_cm3": 5.54, "volume_Å3_per_atom": 20.43, "magnetic_order": "ferromagnetic", "kind_of_order_is_decided_in_this_method": true, "net_moment_μB_per_formula_unit": 11.0, "dimensions_of_bonding": 3, "is_polar": false, "nearest_neighbours_Å": {"V–Se": 2.54, "Mn–Se": 2.56}, "neighbours": {"Mn": "6 Se at 2.56 to 2.74 Å and 1 V at 3.15 Å [MnSe₆ octahedron, angles 83 to 97°]", "V": "6 Se (2 at 2.54 and 4 at 2.61 Å) and 2 Mn at 3.15 Å [VSe₆ octahedron]", "Se1": "1 V at 2.54 Å and 3 Mn (2 at 2.56 and 1 at 2.64 Å)", "Se2": "2 V at 2.61 Å and 3 Mn (1 at 2.62 and 2 at 2.74 Å)"}, "shortest_distances_of_other_pairs_Å": {"Mn–Mn": 3.53, "V–V": 3.77}, "lowest_mixture_of_other_formulas": [{"formula": "MnSe", "space_group": "F-43m", "share_of_atoms": 0.457, "formation_energy_eV_per_atom": -0.94, "structure_is_from": "the Materials Project"}, {"formula": "V5Se8", "space_group": "C2/m", "share_of_atoms": 0.371, "formation_energy_eV_per_atom": -0.98, "structure_is_from": "the Materials Project"}, {"formula": "MnSe2", "space_group": "P-3m1", "share_of_atoms": 0.171, "formation_energy_eV_per_atom": -0.675, "structure_is_by_analogy": true}], "energy_above_that_mixture_meV_per_atom": 33}, "notes_on_the_results": {"notes": ["Through its 6 Se, Mn shares a face with 1 V, edges with 6 Mn, and corners with 6 V. Through its 6 Se, V shares faces with 2 Mn, edges with 2 V, and corners with 12 Mn.", "The MnSe in the mixture lies 40 meV per atom below its usual form, which is in space group Fm-3m (COD 1541251).", "The MnSe₂ in the mixture lies 46 meV per atom below a measured form, which is in space group Pa-3 (COD 1010097)."]}, "run_times": {"relaxation_and_ground_state": ["The learned potential PET-OMat, first guess at the structure, which DFT may not use (7 atoms): 9 s on 4 vCPUs (AMD EPYC).", "r²SCAN single point (7 atoms, 64 k-points, spin-polarised): 11 s on 4 vCPUs (AMD EPYC).", "r²SCAN single point, 21 runs (spin-polarised): from 10 s (7 atoms, 324 k-points, light settings) to 30 s (28 atoms, 96 k-points, light settings) on 16 vCPUs (AMD EPYC), summing to 5.7 min.", "r²SCAN relaxation, 3 runs (spin-polarised): from 19 s (7 atoms, 288 k-points, 7 steps) to 25 s (14 atoms, 150 k-points, 6 steps) on 16 vCPUs (AMD EPYC), summing to 68 s.", "r²SCAN single point with band energies, 3 runs (7 atoms, 648 k-points, spin-polarised): from 17 s (bands at 35 k-points) to 29 s (bands at 433 k-points) on 16 vCPUs (AMD EPYC), summing to 66 s.", "Together these used 2.1 vCPU-hours."]}}